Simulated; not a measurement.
{"material": "amorphous Fe₇₀Co₁₇B₈Hf₅", "nominal_atomic_percent": {"B": 8.0, "Co": 17.0, "Fe": 70.0, "Hf": 5.0}, "how_its_cells_were_made": "The learned potential PET-OMat-S 1.0 cooled 4 melts of about 100 atoms (starting temperature 2700 to 2900 K) at 74 to 81 K/ps, with its pressure corrected to DFT's, to 45% of their starting temperature, and then to 300 K in a few ps. VASP, in r²SCAN at one k-point, with collinear spin from a ferromagnetic start, then relaxed each glass's atoms and volume at 0 K. So fast a quench leaves more disorder than a real glass has, and the composition may really crystallise or unmix.", "cell": "Number 1 of 4. One cell's values scatter about the glass's.", "atoms_in_the_cell": {"B": 8, "Co": 16, "Fe": 68, "Hf": 5}, "structure": {"method": "A learned potential's quench, relaxed in r²SCAN by VASP.", "cubic_cell_side_angstrom": 10.462, "positions_angstrom": {"B": [[3.56, 4.45, 9.97], [5.36, 3.89, 3.36], [6.97, 6.59, 1.19], [0.15, 2.68, 5.07], [4.14, 0.57, 7.03], [8.88, 9.67, 1.15], [0.47, 7.17, 2.72], [0.93, 1.59, 1.33]], "Co": [[3.11, 5.9, 5.2], [9.07, 5.61, 0.3], [10.06, 0.43, 0.07], [6.94, 2.37, 10.28], [5.75, 8.7, 9.5], [9.0, 2.66, 3.66], [6.63, 8.42, 5.21], [8.85, 9.08, 5.68], [9.25, 8.6, 9.85], [6.13, 6.66, 7.55], [3.68, 10.08, 9.02], [7.13, 8.8, 1.02], [3.07, 8.22, 0.03], [4.73, 9.98, 5.08], [9.24, 2.11, 8.72], [3.38, 5.93, 1.05]], "Fe": [[0.89, 6.6, 4.83], [9.02, 7.44, 1.71], [5.65, 9.44, 7.27], [4.69, 3.54, 1.09], [9.85, 10.36, 8.03], [1.76, 4.03, 5.21], [1.31, 8.94, 8.96], [8.39, 9.31, 3.25], [2.32, 6.06, 9.28], [5.52, 5.64, 4.71], [2.96, 1.81, 1.91], [2.31, 3.68, 8.47], [3.73, 10.1, 2.91], [2.29, 6.01, 3.01], [2.48, 8.6, 4.68], [7.47, 0.8, 4.36], [5.01, 1.75, 3.45], [0.72, 9.35, 6.27], [0.87, 5.21, 7.17], [1.52, 0.19, 2.94], [0.2, 8.94, 3.79], [2.02, 0.88, 7.96], [6.94, 4.62, 0.36], [4.03, 2.61, 7.33], [7.98, 8.29, 7.72], [4.3, 3.62, 5.23], [9.8, 0.64, 2.46], [10.38, 6.85, 8.87], [9.73, 4.65, 5.23], [6.78, 2.83, 2.23], [0.98, 2.09, 9.72], [6.82, 3.3, 4.75], [10.04, 0.68, 5.01], [3.21, 3.85, 3.13], [3.84, 5.34, 7.39], [6.02, 9.69, 3.04], [7.62, 6.28, 5.76], [9.17, 7.03, 4.1], [3.93, 7.72, 8.37], [2.2, 0.02, 0.44], [5.49, 1.0, 8.61], [9.83, 7.06, 6.53], [4.46, 7.57, 6.05], [5.12, 6.1, 9.89], [0.42, 8.92, 1.23], [0.08, 5.09, 2.76], [7.1, 2.48, 7.92], [0.42, 2.76, 7.15], [6.08, 4.33, 6.77], [7.46, 7.03, 9.73], [4.98, 7.94, 1.32], [5.69, 1.57, 5.96], [6.81, 7.38, 3.13], [5.35, 3.8, 9.03], [0.89, 6.47, 0.76], [5.38, 5.58, 2.16], [1.96, 7.3, 7.02], [2.41, 8.24, 2.24], [8.7, 2.5, 6.12], [1.91, 3.96, 0.89], [3.52, 2.15, 9.87], [0.28, 4.45, 9.5], [7.71, 0.13, 9.6], [4.42, 7.66, 3.63], [7.61, 0.78, 1.69], [0.86, 2.71, 3.12], [3.04, 9.39, 6.84], [7.71, 0.32, 6.91]], "Hf": [[9.32, 3.01, 0.9], [7.9, 5.03, 2.99], [8.5, 4.83, 8.07], [5.14, 0.42, 0.78], [2.63, 1.32, 5.1]]}}, "density": {"method": "The volume that VASP's r²SCAN gave after the learned potential's quench.", "known_error": "Against 31 measured amorphous metals it was 3% high on average, and its root-mean-square error in a change was 9%.", "g_per_cm3": 8.29}}